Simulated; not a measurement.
{"formula": "MgAs2Se4", "space_group": "C2/m", "property": "elastic stiffness", "method": {"name": "r²SCAN, from the stresses under strains of about 1% with the atoms relaxed, at 0 K", "program": "dft", "known_error": "In our tests of r²SCAN on semiconductors and insulators without moments, the bulk modulus was typically 6% from the measured one (167 crystals), and the shear modulus 4%, mostly too high (57)."}, "notes": ["The constants are the independent ones, in Voigt's notation, with x along a and y in the plane of a and b.", "The first three moduli are a polycrystal's, as Hill's means of Reuss's and Voigt's bounds, and they give the sound speeds and the Debye temperature. The hydrostatic bulk modulus is a single crystal's, in the limit of zero pressure. The minimum conductivity is Cahill's estimate of what vibrations alone would carry in the same solid fully disordered, at high temperature, and isn't the crystal's.", "An elastically stable crystal can still have unstable vibrations."], "caution": "Some of these results are doubtful; see the notes after them.", "structure": {"cell": {"a": 14.429, "b": 3.818, "c": 6.686, "beta": 116.04}, "sites": [["Mg", "2a", 0, 0, 0], ["As", "4i", 0.2552, 0, 0.2731], ["Se", "4i", 0.1313, 0, 0.4638], ["Se", "4i", 0.3745, 0, 0.0307]], "relaxed_in": "r²SCAN", "starting_structure": "a calculated one from the Alexandria database"}, "values": {"bulk_modulus_GPa": 30.2, "shear_modulus_GPa": 19.5, "young_modulus_GPa": 48.2, "poisson_ratio": 0.23, "elastically_stable": true, "elastic_constants_GPa": {"C11": 29.6, "C12": 20.6, "C13": 16.0, "C22": 92.7, "C23": 28.0, "C33": 63.2, "C44": 30.3, "C55": 22.6, "C66": 16.3, "C15": 6.0, "C25": 3.1, "C35": -2.4, "C46": 8.3}, "density_g_per_cm3": 4.92, "hydrostatic_bulk_modulus_GPa": 25.5, "bulk_modulus_bounds_GPa": [25.5, 35.0], "shear_modulus_bounds_GPa": [17.1, 21.9], "universal_anisotropy_index": 1.8, "bulk_over_shear_modulus": 1.55, "young_moduli_along_x_y_z_GPa": [21.7, 73.1, 49.6], "linear_compressibilities_along_x_y_z_per_TPa": [30.0, 2.28, 6.94], "longitudinal_sound_speed_km_per_s": 3.38, "transverse_sound_speed_km_per_s": 1.99, "mean_sound_speed_km_per_s": 2.21, "debye_temperature_K": 229, "minimum_lattice_thermal_conductivity_W_per_m_K": 0.5}, "ground_state": {"method": "r²SCAN", "program": "dft", "energy_above_hull_meV_per_atom": 109, "magnetic_order": "none"}, "notes_on_the_results": {"notes": ["The crystal is so anisotropic that its polycrystal's bulk modulus, and what follows from that, is only a rough guide.", "The remaining notes are on the crystal's structure and ground state.", "At its size, the gap in r²SCAN is typically 20 to 40% too narrow, by our tests, and can be under half the real one."]}, "run_times": {"this_property": ["r²SCAN relaxation in a fixed cell for the elastic constants, 9 runs (7 atoms, 135 k-points): from 5 s (3 steps) to 37 s (7 steps) on 16 vCPUs (Intel Xeon), summing to 2.9 min."]}}